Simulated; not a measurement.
{"title": "Later ligand exchange, on β-Si₃N₄(0001) with 6.0 NH₂ and 6.0 NH per nm²: first WF₆ binds at N–H and loses F as HF; and in this step the grafted group loses F as HF to another N–H", "sort": "later ligand exchange", "process": "Steps of this sort occur in a precursor's half-cycle of atomic layer deposition. These molecules and this surface are one of many combinations that were calculated for comparison, and need not be a working process.", "equation": "N–H* + N–WF₅* → (N)₂WF₄* + HF", "notation": "A star marks what is bound to the surface. The atoms before a grafted atom count the surface's hydrogens that its ligands have taken, and it may be bonded to more.", "surface": "β-Si₃N₄(0001) with 6.0 NH₂ and 6.0 NH per nm², carrying the product of N–H* + WF₆ → N–WF₅* + HF. Its W atom is bonded to one N of the face's own. Beyond those equations, a proton has moved between the face's own groups, making an NH₂ bonded to two Si", "molecules": ["WF₆, tungsten hexafluoride", "HF, hydrogen fluoride"], "series": [{"series": "on several surfaces: first WF₆ binds at X–H and loses F as HF; and in this step the grafted group loses F as HF to another X–H", "what_changes": "the surface", "here": "β-Si₃N₄(0001) with 6.0 NH₂ and 6.0 NH per nm²"}, {"series": "on β-Si₃N₄(0001) with 6.0 NH₂ and 6.0 NH per nm²: WF₆ loses one F after another, the first as it arrives from the gas", "what_changes": "the number of ligands already lost", "here": 1}], "method": {"slab": "The slab was cut from the bulk crystal, with five atomic planes. Its lowest layers are held at the bulk's places, and their cut bonds are capped with H. Its top was annealed with the learned potential PET-MAD-S 1.6, and r²SCAN+rVV10 then chose among several forms. The cell has r²SCAN+rVV10's own lattice constants. The crystal's own narrow channels run straight through the slab, to its held back. For this record DFT relaxed all but the 60 held atoms of the slab's 164 (WSi₄₅N₆₉H₄₄F₅), in a periodic cell of 13.16 by 13.16 Å at 120° (1.50 nm²) that is 25 Å high. Any DFT that went into making the slab beforehand, as for its lattice constants, was done in our DFT code, another plane-wave PAW code.", "dft": "Plane-wave PAW DFT in VASP 6.6.1, with a cutoff of 500 eV, the Γ point alone, Gaussian smearing of 0.01 eV and a dipole correction. Each gas is one molecule in a box, at the same cutoff. The PAW datasets are VASP's F_GW_new, H_GW, N_GW_new, Si and W_sv_GW, whose projectors are applied in real space on slabs. Structures were converged on r²SCAN+rVV10's own forces, to 0.03 eV/Å unless a doubt says otherwise, by our optimiser, in which a learned potential only chooses the next point. Each energy is then a single point from a fresh start, with its total moment held at a whole number. Where a closed shell on a slab had orbitals that polarise easily, or a narrow gap, a start with opposed moments was tried too, and a triplet if that won, if the gap was narrow or, in r²SCAN+rVV10, if one atom had filled and empty levels close together. A molecule with a small gap was tried at other total moments. Other methods began from r²SCAN+rVV10's moments, and on a slab kept an open shell's total. The lowest state is given, and that search can miss a lower one. The values in HSE06-D3(BJ), rev-vdW-DF2 and RPBE are such single points on r²SCAN+rVV10's structures, and not those methods' own minima or saddles. RPBE has no dispersion term, so can put a state that dispersion binds, as it does a large adsorbed molecule, far too high. Short launches in RPBE start each run, seed its spins, and print the charges of r²SCAN+rVV10's orbitals, which they then hold still. Their energies and forces, of which VASP can warn, aren't used.", "search": "Paths were searched with the potential PET-MAD (PET-MAD-S 1.6, learned from r²SCAN without spin), with D3(BJ) added. From 48 choices of reacting atoms it relaxed 288 poses with the bonds half made, tried to climb from 51 of them to saddles, and drove the bonds from 20 other starts, and found 35 paths, repeats included. The choices were of these sorts: at an NH₂ bonded to two Si, with that group's own hydrogen; at an NH₂ bonded to two Si, with the proton brought to an NH₂ bonded to one Si; at an NH₂ bonded to two Si, with the proton brought to an NH bonded to two Si; at an NH bonded to two Si, with that group's own hydrogen; at an NH bonded to two Si, with the proton brought to an NH₂ bonded to one Si; at an NH bonded to two Si, with the proton brought to an NH bonded to two Si; at an NH₂ bonded to one Si, with that group's own hydrogen; at an NH₂ bonded to one Si, with the proton brought to an NH bonded to two Si; and 1 more. A second learned potential made 180 further searches for saddles. The path that is given began as the second potential's proposal. 9 of the lowest paths were then tried in DFT. The record gives one that runs downhill from the gas if there is one, and otherwise the lowest, preferring those without side reactions. Each saddle has a negative curvature in DFT, and was followed down on both sides. A lower path, or another reaction altogether, may exist.", "zero_point_terms": "They are harmonic, from the vibrations of 16 atoms at and around the reacting bonds, with all the others held. Each is for r²SCAN+rVV10's own states, and needn't suit a method whose value is between others. DFT's are from central differences of 0.03 Å, which soften the turning of an X–H, so that a free H₂'s or HF's reads up to about 200i cm⁻¹. "}, "known_errors": ["This sort of step missed our check against measurements. Against 4 measured apparent activation energies, of silanes with silica's OH and of water with Al–CH₃, with zero-point terms added, r²SCAN+rVV10 was off by 0.27 eV on average (31% of their mean size), and too low in 2. On the same structures the error was 0.26 eV (30%) in HSE06-D3(BJ), 0.28 eV (33%) in rev-vdW-DF2, 0.48 eV (56%) in RPBE. Of 5 differences over 0.3 eV between those cases, r²SCAN+rVV10 had the right sign in 3, and was off by 0.45 eV (55%) on average. One reference was measured in supercritical CO₂, and one is our slope through two measured rates. No barrier of a metal precursor, or on a nitride, was checked. As a rough test of energies, one molecule's ligand exchanges in r²SCAN+rVV10 released this share of a whole cycle's measured heat, which includes the film's condensation: 72% for Al₂O₃. These checks, and any counts of repeated searches, are from calculations in our DFT code, another code. On our DFT code's structures for 81 cases, VASP's barriers and energies differed from that code's by a mean 0.016 eV in r²SCAN+rVV10 (1.4% of their mean size), by 0.009 eV or less in HSE06-D3(BJ) and RPBE (under 1%), and by 0.031 eV in rev-vdW-DF2 (3%). In the 38 quickest of 64 cases that were repeated whole, r²SCAN+rVV10's values differed by a median 0.013 eV (1%). But three of those searches ended with another path or site, and had values up to fourfold, or 1.5 eV, apart.", "In 97 random steps of this kind, searched with one potential, a second search with twice the tries found a path more than 0.1 eV lower, or one with no barrier, in 16, where barriers averaged 0.9 eV. Three slower ones hadn't ended, and neither search can find a mechanism that wasn't among its routes.", "In our DFT code, a finer k-mesh moved barriers and reaction energies by under 0.01 eV on average (under 1%), and by 0.17 eV at most.", "Energies are electronic ones, extrapolated to no smearing, with no zero-point, thermal or entropy terms and no spin–orbit coupling. They hold for this slab and coverage, and the slab's size wasn't varied for this case."], "reacting_bonds": {"site_and_mechanism": "at an NH₂ bonded to two Si, with the proton brought to an NH₂ bonded to one Si (as the search began, since a pair that it drew together doesn't meet on the path)", "bonds_to_form": ["W159–N104"], "bonds_to_break": ["N104–H139", "W159–F162"], "pairs_that_the_search_drew_together": ["H139–F162", "H139–N141"]}, "outcome": "Two saddles were found on the path. The path's largest rise is from the surface before the step to the products apart.", "values": [{"quantity": "barrier", "definition": "The energy of saddle 2 less that of the surface before the step. It's the path's largest rise from a minimum to a later saddle.", "eV": {"r²SCAN+rVV10": 1.47, "HSE06-D3(BJ)": 1.36, "rev-vdW-DF2": 1.45, "RPBE": 1.44}, "agreement": "The slab's 3 methods with dispersion span 0.11 eV, or 7% of r²SCAN+rVV10's value.", "zero_point_term_to_add_eV": {"r²SCAN+rVV10": -0.06}}, {"quantity": "reverse barrier", "definition": "The energy of saddle 1 less that of intermediate 2. It's the largest such rise on the way back from the path's end.", "eV": {"r²SCAN+rVV10": 0.23, "HSE06-D3(BJ)": 0.41, "rev-vdW-DF2": 0.3, "RPBE": 0.74}, "agreement": "The slab's 3 methods with dispersion span 0.18 eV, or 78% of r²SCAN+rVV10's value.", "zero_point_term_to_add_eV": {"r²SCAN+rVV10": 0.0}}, {"quantity": "largest rise", "definition": "Each method's own largest rise from one state to a later one, between the reactants and the products, among the states that it calculated. In r²SCAN+rVV10 it's from the surface before the step to the products apart.", "eV": {"r²SCAN+rVV10": 1.71, "HSE06-D3(BJ)": 1.56, "rev-vdW-DF2": 1.68, "RPBE": 1.77}, "agreement": "The slab's 3 methods with dispersion span 0.15 eV, or 9% of r²SCAN+rVV10's value.", "zero_point_term_to_add_eV": {"r²SCAN+rVV10": -0.11}}, {"quantity": "reaction energy", "definition": "The energy of the products apart less that of the surface before the step. It's negative where the step releases energy. The surface after was relaxed from this path's end, and may not be in its lowest form.", "eV": {"r²SCAN+rVV10": 1.71, "HSE06-D3(BJ)": 1.56, "rev-vdW-DF2": 1.68, "RPBE": 1.77}, "agreement": "The slab's 3 methods with dispersion agree on the sign, and span 0.15 eV, or 9% of r²SCAN+rVV10's value. RPBE, without dispersion, has the same sign as r²SCAN+rVV10.", "zero_point_term_to_add_eV": {"r²SCAN+rVV10": -0.11}}, {"quantity": "reaction energy before anything leaves", "definition": "The energy of the path's end less that of the surface before the step.", "eV": {"r²SCAN+rVV10": 1.25, "HSE06-D3(BJ)": 1.15, "rev-vdW-DF2": 1.28, "RPBE": 1.62}, "agreement": "The slab's 3 methods with dispersion agree on the sign, and span 0.13 eV, or 10% of r²SCAN+rVV10's value. RPBE, without dispersion, has the same sign as r²SCAN+rVV10.", "zero_point_term_to_add_eV": {"r²SCAN+rVV10": -0.04}}, {"quantity": "desorption energy of what leaves", "definition": "The energy of the products apart less that of the path's end. It includes the surface's relaxation afterwards, and no barrier to it was searched for.", "eV": {"r²SCAN+rVV10": 0.46, "HSE06-D3(BJ)": 0.41, "rev-vdW-DF2": 0.4, "RPBE": 0.15}, "agreement": "The slab's 3 methods with dispersion agree on the sign, and span 0.06 eV, or 13% of r²SCAN+rVV10's value. RPBE, without dispersion, has the same sign as r²SCAN+rVV10.", "zero_point_term_to_add_eV": {"r²SCAN+rVV10": -0.07}}], "rate_constants": {"about": "log₁₀ of rates in s⁻¹ over one saddle at one site, by harmonic transition-state theory. Each takes its method's energies, and r²SCAN+rVV10's quantum vibrations of the atoms that the zero-point terms cover, with those under 50 cm⁻¹ raised to that. The spread is that of the methods with dispersion. It isn't the whole error, since tunnelling, other paths, anharmonic motion and the other atoms' entropy are left out. None is given where a barrier is too low for the theory, or from a molecule that the method binds by under 3kT. They haven't been checked against measurements, and aren't rates of growth or etching.", "tables": [{"of": "From the surface before the step over saddle 2. The products lie above this saddle, so the whole step can be far slower.", "rates": [{"celsius": 100, "log10_per_second": {"r²SCAN+rVV10": -6.2, "HSE06-D3(BJ)": -4.7, "rev-vdW-DF2": -6.0, "RPBE": -5.8}, "spread_in_decades": 1.5}, {"celsius": 200, "log10_per_second": {"r²SCAN+rVV10": -2.0, "HSE06-D3(BJ)": -0.8, "rev-vdW-DF2": -1.8, "RPBE": -1.7}, "spread_in_decades": 1.2}, {"celsius": 300, "log10_per_second": {"r²SCAN+rVV10": 0.7, "HSE06-D3(BJ)": 1.7, "rev-vdW-DF2": 0.8, "RPBE": 0.9}, "spread_in_decades": 1.0}, {"celsius": 400, "log10_per_second": {"r²SCAN+rVV10": 2.6, "HSE06-D3(BJ)": 3.5, "rev-vdW-DF2": 2.8, "RPBE": 2.8}, "spread_in_decades": 0.9}]}, {"of": "Backwards from intermediate 2 over saddle 1. The molecule can desorb instead, so this doesn't rank gases by how readily they react.", "rates": [{"celsius": 100, "log10_per_second": {"r²SCAN+rVV10": 8.0, "HSE06-D3(BJ)": 5.7, "rev-vdW-DF2": 7.1, "RPBE": 1.2}, "spread_in_decades": 2.3}, {"celsius": 200, "log10_per_second": {"r²SCAN+rVV10": 8.6, "HSE06-D3(BJ)": 6.7, "rev-vdW-DF2": 7.8, "RPBE": 3.2}, "spread_in_decades": 1.9}, {"celsius": 300, "log10_per_second": {"r²SCAN+rVV10": 8.9, "HSE06-D3(BJ)": 7.4, "rev-vdW-DF2": 8.3, "RPBE": 4.4}, "spread_in_decades": 1.5}, {"celsius": 400, "log10_per_second": {"r²SCAN+rVV10": 9.1, "HSE06-D3(BJ)": 7.8, "rev-vdW-DF2": 8.6, "RPBE": 5.3}, "spread_in_decades": 1.3}]}]}, "notes": ["Where two minima follow each other on the path, the saddle between them wasn't located. They can differ in conformation or in bonding.", "A separate search over sites and conformers found no product of this equation alone that lies more than 0.05 eV below this path's.", "HSE06-D3(BJ)'s exact exchange is on VASP's coarser grid (PRECFOCK = Fast). "], "states": {"about": "All of these are r²SCAN+rVV10's, unless a key names another method. An atom's number is its place in the cell, and a bonded neighbour is any atom within about 1.3 times the sum of the covalent radii, which at a saddle can be a mere contact. Energies count from the surface before the step, with any arriving gas far away. An imaginary wavenumber is from DFT's curvature along a direction that the optimiser's model gave, so its size is roughly a lower limit. Stiff vibrations are the harmonic ones above 1300 cm⁻¹, of the atoms around the reacting bonds alone. A slab's gap and edges are those of the whole thin slab at its k-points, surface states and underside included, so they aren't the material's own. Where a molecule has no bound empty level, its LUMO is a state of its box. The dipole is the whole cell's, and is positive where its positive end is on top. Bader's charges are from VASP's smooth valence density, in basins that critic2 found, and in tests lay up to 0.23 e from those of our DFT code (about 6% of Si's, and 10% of H's). ", "in_order": [{"state": "the surface before the step", "is": "a minimum", "energy_eV": 0.0, "lengths_Å": {"W159–N104": 3.81, "N104–H139": 1.05, "W159–F162": 1.9, "H139–F162": 4.32, "H139–N141": 3.45}, "stiff_vibrations_per_cm": [1538, 1591, 2917, 2951, 3523, 3618], "bonded_neighbours_Å": {"N104": "H128 1.05, H139 1.05, Si68 1.81, Si91 1.82", "H139": "N104 1.05", "N141": "H145 1.01, H147 1.01, Si88 1.72", "W159": "N134 1.79, F161 1.88, F162 1.90, F163 1.90, F164 1.90, F160 1.92", "F162": "W159 1.90"}, "bader_charges_e": {"N104": -1.85, "H139": 0.52, "N141": -1.69, "W159": 3.2, "F162": -0.67}, "gap_eV": {"r²SCAN+rVV10": 2.45, "HSE06-D3(BJ)": 3.44}, "band_edges_from_the_vacuum_eV": {"r²SCAN+rVV10": {"highest_filled": -6.19, "lowest_empty": -3.73}, "HSE06-D3(BJ)": {"highest_filled": -6.82, "lowest_empty": -3.38}}, "dipole_e_Å": -0.86}, {"state": "the path's start", "is": "a minimum", "energy_eV": 0.0, "lengths_Å": {"W159–N104": 3.81, "N104–H139": 1.05, "W159–F162": 1.88, "H139–F162": 3.45, "H139–N141": 3.45}}, {"state": "saddle 1", "is": "a saddle", "energy_eV": 1.34, "lengths_Å": {"W159–N104": 3.83, "N104–H139": 1.52, "W159–F162": 2.48, "H139–F162": 1.04, "H139–N141": 3.91}, "angles_deg": {"H139–N104–W159": 40, "F162–W159–N104": 41}, "stiff_vibrations_per_cm": [1304, 1536, 1920, 3262, 3525, 3622], "bonded_neighbours_Å": {"N104": "H128 1.03, Si91 1.77, Si68 1.78", "H139": "F162 1.04", "N141": "H145 1.01, H147 1.01, Si88 1.72", "W159": "N134 1.72, F164 1.87, F161 1.87, F160 1.88, F163 1.90, F162 2.48", "F162": "H139 1.04, W159 2.48"}, "bader_charges_e": {"N104": -1.97, "H139": 0.69, "N141": -1.67, "W159": 3.02, "F162": -0.78}, "gap_eV": {"r²SCAN+rVV10": 1.69, "HSE06-D3(BJ)": 2.67}, "dipole_e_Å": -0.05}, {"state": "intermediate 1", "is": "a minimum", "energy_eV": 1.28, "lengths_Å": {"W159–N104": 4.05, "N104–H139": 1.77, "W159–F162": 2.95, "H139–F162": 0.97, "H139–N141": 4.12}}, {"state": "intermediate 2", "is": "a minimum", "energy_eV": 1.11, "lengths_Å": {"W159–N104": 3.8, "N104–H139": 4.87, "W159–F162": 4.28, "H139–F162": 0.94, "H139–N141": 6.11}, "stiff_vibrations_per_cm": [1535, 3418, 3527, 3626, 3731], "bonded_neighbours_Å": {"N104": "H128 1.02, Si68 1.70, Si91 1.71", "H139": "F162 0.94", "N141": "H145 1.01, H147 1.01, Si88 1.72", "W159": "N134 1.70, F161 1.86, F163 1.87, F160 1.87, F164 1.91", "F162": "H139 0.94"}, "bader_charges_e": {"N104": -2.0, "H139": 0.79, "N141": -1.67, "W159": 2.97, "F162": -0.81}, "gap_eV": {"r²SCAN+rVV10": 0.76, "HSE06-D3(BJ)": 1.76}, "dipole_e_Å": 0.26}, {"state": "saddle 2", "is": "a saddle", "energy_eV": 1.47, "lengths_Å": {"W159–N104": 2.99, "N104–H139": 4.75, "W159–F162": 4.45, "H139–F162": 0.94, "H139–N141": 6.18}, "angles_deg": {"H139–N104–W159": 48, "F162–W159–N104": 91}, "stiff_vibrations_per_cm": [1532, 3220, 3545, 3645, 3707], "bonded_neighbours_Å": {"N104": "H128 1.03, Si68 1.75, Si91 1.75", "H139": "F162 0.94", "N141": "H145 1.01, H147 1.01, Si88 1.71", "W159": "N134 1.71, F163 1.84, F161 1.86, F160 1.91, F164 1.91", "F162": "H139 0.94"}, "bader_charges_e": {"N104": -1.99, "H139": 0.79, "N141": -1.68, "W159": 3.0, "F162": -0.81}, "gap_eV": {"r²SCAN+rVV10": 0.72, "HSE06-D3(BJ)": 1.72}, "dipole_e_Å": 0.1}, {"state": "the path's end", "is": "a minimum", "energy_eV": 1.25, "lengths_Å": {"W159–N104": 2.35, "N104–H139": 4.5, "W159–F162": 4.46, "H139–F162": 0.94, "H139–N141": 6.14}, "stiff_vibrations_per_cm": [1531, 3021, 3536, 3642, 3657], "bonded_neighbours_Å": {"N104": "H128 1.04, Si91 1.83, Si68 1.84, W159 2.35", "H139": "F162 0.94", "N141": "H145 1.01, H147 1.01, Si88 1.69", "W159": "N134 1.73, N104 2.35, F163 1.85, F161 1.87, F164 1.92, F160 1.97", "F162": "H139 0.94"}, "bader_charges_e": {"N104": -1.93, "H139": 0.8, "N141": -1.72, "W159": 3.02, "F162": -0.82}, "gap_eV": {"r²SCAN+rVV10": 1.26, "HSE06-D3(BJ)": 2.3}, "dipole_e_Å": -0.27}, {"state": "the surface after the step", "is": "a minimum", "lengths_Å": {"W159–N104": 2.37}, "stiff_vibrations_per_cm": [1531, 3074, 3532, 3646], "bonded_neighbours_Å": {"N104": "H128 1.04, Si91 1.82, Si68 1.83, W159 2.37", "N141": "H145 1.01, H147 1.01, Si88 1.69", "W159": "N134 1.73, N104 2.37, F163 1.85, F164 1.88, F161 1.88, F160 1.98"}, "bader_charges_e": {"N104": -1.93, "N141": -1.74, "W159": 3.03}, "gap_eV": {"r²SCAN+rVV10": 1.49, "HSE06-D3(BJ)": 2.5}, "band_edges_from_the_vacuum_eV": {"r²SCAN+rVV10": {"highest_filled": -5.28, "lowest_empty": -3.79}, "HSE06-D3(BJ)": {"highest_filled": -5.91, "lowest_empty": -3.41}}, "dipole_e_Å": -0.11}, {"state": "the leaving gas", "is": "a molecule of HF", "lengths_Å": {"H139–F162": 0.92}, "stiff_vibrations_per_cm": [4053], "bonded_neighbours_Å": {"H139": "F162 0.92", "F162": "H139 0.92"}, "bader_charges_e": {"H139": 0.76, "F162": -0.76}, "homo_lumo_gap_eV": {"r²SCAN+rVV10": 9.72, "HSE06-D3(BJ)": 10.73}}]}, "structures": {"about": "Positions in Å of the reacting groups and the atoms that hold them, with the vacuum along +z. The slab is periodic in its plane, so two bonded atoms may be printed a cell apart. The minima and saddles are r²SCAN+rVV10's.", "the path's start": "Si68 2.71 7.43 11.50; Si88 3.91 4.02 13.02; Si91 1.10 5.11 13.03; N104 2.20 6.56 13.00; H128 3.06 6.28 13.53; N134 1.95 8.92 14.37; H139 1.81 7.31 13.62; N141 4.28 5.02 14.37; H145 5.23 5.30 14.55; H147 3.74 4.92 15.22; W159 2.23 8.73 16.13; F160 2.42 6.84 16.09; F161 4.12 8.87 15.98; F162 0.41 8.48 16.55; F163 2.10 10.60 16.40; F164 2.54 8.68 18.02", "saddle 1": "Si68 2.64 7.40 11.58; Si88 3.91 4.03 13.02; Si91 1.10 5.08 13.01; N104 2.03 6.59 13.03; H128 2.84 6.46 13.66; N134 2.29 9.18 14.38; H139 1.10 7.23 14.05; N141 4.28 4.98 14.40; H145 5.24 5.21 14.60; H147 3.76 4.80 15.25; W159 2.20 8.90 16.08; F160 2.54 7.08 16.40; F161 3.98 9.07 16.61; F162 0.53 7.54 14.86; F163 2.17 10.73 16.58; F164 0.54 8.93 16.93", "saddle 2": "Si68 2.67 7.40 11.58; Si88 3.91 4.01 13.02; Si91 1.13 5.16 13.04; N104 2.20 6.55 13.03; H128 3.07 6.29 13.53; N134 1.93 9.04 14.43; H139 -1.12 6.89 16.42; N141 4.37 4.91 14.39; H145 5.34 5.14 14.56; H147 3.83 4.82 15.24; W159 2.19 7.91 15.70; F160 2.22 6.02 15.94; F161 4.04 7.76 15.55; F162 -1.95 6.47 16.50; F163 2.40 8.94 17.20; F164 0.35 7.68 16.18", "the path's end": "Si68 2.66 7.42 11.61; Si88 3.93 3.97 13.01; Si91 1.11 5.10 13.06; N104 2.21 6.56 13.17; H128 3.12 6.13 13.46; N134 1.99 9.04 14.34; H139 -1.12 6.82 16.20; N141 4.40 4.84 14.39; H145 5.35 5.15 14.52; H147 3.83 4.85 15.22; W159 2.19 7.60 15.27; F160 2.23 5.71 15.83; F161 4.06 7.51 15.15; F162 -1.96 6.47 16.42; F163 2.38 8.22 17.01; F164 0.32 7.41 15.60"}, "run_times": ["search for the lowest product with the learned potential PET-MAD and D3(BJ), 2 runs (164 to 166 atoms): 885 to 1,120 s each on 16 vCPUs (AMD EPYC).", "first guesses at the step's saddles with the learned potential PET-MAD and D3(BJ), 2 runs (164 to 166 atoms): 801 to 985 s each on 16 vCPUs (AMD EPYC).", "relaxations with a learned potential, and not DFT, 2 runs (162 to 164 atoms): 29 to 56 s each on one shared H100.", "checks of the proposed structures with the learned potential PET-MAD and D3(BJ), 3 runs (164 to 166 atoms): 76 to 169 s each on 8 vCPUs (AMD EPYC, Intel Xeon).", "r²SCAN+rVV10 relaxation in VASP, with the learned potential PET-MAD choosing the steps (159 atoms): 1,488 s on 16 vCPUs (AMD EPYC).", "r²SCAN+rVV10 single point in VASP, after a rough start in RPBE, 14 runs (159 to 164 atoms): 329 to 1,176 s each on 32 vCPUs (AMD EPYC, Intel Xeon).", "r²SCAN+rVV10 relaxation of a molecule in VASP, with the learned potential PET-MAD choosing the steps, 2 runs (2 to 7 atoms): 61 to 1,359 s each on 8 vCPUs (AMD EPYC, Intel Xeon).", "r²SCAN+rVV10 single point of a molecule in VASP, after a rough start in RPBE, 2 runs (2 to 7 atoms): 72 to 162 s each on 8 vCPUs (AMD EPYC).", "r²SCAN+rVV10 relaxation in VASP, with the learned potential PET-MAD choosing the steps, 7 runs (162 to 164 atoms): 480 to 1,653 s each on 32 vCPUs (AMD EPYC, Intel Xeon).", "search for the step's paths with the learned potential PET-MAD and D3(BJ) (164 atoms): 18,259 s on 16 vCPUs (AMD EPYC).", "searches for saddles and their ends with a learned potential, and not DFT, 3 runs (164 atoms): 38 to 149 s each on one shared H100.", "turning groups about their bonds, with no energies: 3 s on 4 vCPUs (Intel Xeon).", "r²SCAN+rVV10 search for saddles and their ends in VASP, with the learned potential PET-MAD choosing the steps (164 atoms): 28,445 s on 32 vCPUs (Intel Xeon).", "rev-vdW-DF2 single point of a molecule in VASP, after a rough start in RPBE (2 atoms): 27 s on 8 vCPUs (AMD EPYC).", "RPBE single point of a molecule in VASP, after a rough start in RPBE (2 atoms): 14 s on 8 vCPUs (AMD EPYC).", "HSE06-D3(BJ) single point of a molecule in VASP, after a rough start in RPBE (2 atoms): 24 s on 8 vCPUs (AMD EPYC).", "rev-vdW-DF2 single point in VASP, after a rough start in RPBE, 6 runs (162 to 164 atoms): 326 to 955 s each on 16 vCPUs (AMD EPYC, Intel Xeon).", "RPBE single point in VASP, after a rough start in RPBE, 6 runs (162 to 164 atoms): 244 to 778 s each on 16 vCPUs (AMD EPYC, Intel Xeon).", "HSE06-D3(BJ) single point in VASP, after a rough start in RPBE, 6 runs (162 to 164 atoms): 640 to 4,572 s each on 32 vCPUs (AMD EPYC, Intel Xeon).", "r²SCAN+rVV10 force constants by finite differences in VASP, 6 runs (162 to 164 atoms): 7,666 to 11,161 s each on 32 vCPUs (AMD EPYC, Intel Xeon).", "r²SCAN+rVV10 force constants by finite differences in VASP (2 atoms): 197 s on 8 vCPUs (AMD EPYC)."]}